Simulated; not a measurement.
{"formula": "TlBa2BiS5", "space_group": "Cmc2_1", "property": "Bader charges", "method": {"name": "r²SCAN+rVV10, with Bader's analysis of the density", "program": "our DFT code", "known_error": "In our tests on over 100 crystals, our DFT code's and VASP's mean charges of an element differed by 0.01 e in the median, and by about 0.3 e at most, in perchlorates, where our DFT code's match a calculation with all the electrons."}, "notes": ["Sites are numbered by element in the order of the structure's list, and are given only where an element's atoms differ by 0.05 e or more.", "A Bader charge is not an oxidation state: in a salt it's usually smaller, and in an alloy it also counts how the atoms share the space.", "Our own script averages the atoms' charges, and gives any maximum of the density on a bond between two like atoms of a non-metal or metalloid to those atoms.", "The values leave out spin–orbit coupling.", "The remaining notes are on the crystal's structure and ground state.", "Without spin–orbit coupling, a narrow gap in r²SCAN+rVV10 of a compound of Sb, Te, Hg or Tl can be too wide as well as too narrow."], "values": {"mean_charges_e": {"Tl": 0.88, "Ba": 1.5, "Bi": 1.33, "S": -1.04}, "charges_of_unlike_sites_e": {"S1": -1.04, "S2": -1.18, "S3": -1.07, "S4": -1.13, "S5": -0.79}, "mean_basin_volumes_Å3": {"Tl": 22.8, "Ba": 26.1, "Bi": 22.3, "S": 29.7}}, "structure": {"cell": {"a": 4.199, "b": 18.336, "c": 12.783}, "sites": [["Tl", "4a", 0, 0.0519, 0], ["Ba", "4a", 0, 0.3679, 0.1375], ["Ba", "4a", 0, 0.3857, 0.7599], ["Bi", "4a", 0, 0.283, 0.428], ["S", "4a", 0, 0.0056, 0.6756], ["S", "4a", 0, 0.1422, 0.4463], ["S", "4a", 0, 0.1871, 0.0819], ["S", "4a", 0, 0.2147, 0.7848], ["S", "4a", 0, 0.4549, 0.3861]], "relaxed_in": "r²SCAN+rVV10", "starting_structure": "a calculated one from the Alexandria database"}, "ground_state": {"method": "r²SCAN+rVV10", "program": "our DFT code", "energy_above_hull_meV_per_atom": 0, "magnetic_order": "none"}, "run_times": {"this_property": ["Our DFT code, r²SCAN+rVV10 single point with Bader charges (18 atoms, 80 k-points): 31 s on 16 vCPUs (Intel Xeon)."]}}